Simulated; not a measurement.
{"property": "energy of a planar fault", "host": "Pd", "host_structure": "fcc", "fault": "coherent twin boundary on (1 1 1)", "condition": "−3% of normal strain", "series": ["The coherent twin boundary on (1 1 1) in fcc Pd, by normal strain"], "definition": "The energy is the excess over the perfect crystal, for each unit of the fault's area. The strain lies along the normal, with the plane's lattice held. Every functional's energy is at r²SCAN's constant normal stress, and counts the work done against that, which is most of the strain's effect, so their agreement on it says little.", "method": "r²SCAN, with plane waves and PAW, in a periodic cell of 16 atoms with no vacuum, and two boundaries in its 35 Å. The stacking defines the structure, so none was searched for. The atoms and the cell relaxed along the normal, keeping the threefold symmetry. The plane waves faded out smoothly about a cutoff of 390 eV, with Gaussian smearing of 0.2 eV, and energies are taken to zero width. It was relaxed on 22×22×2 k-points, and its energy is on 40×40×3. r²SCAN gives the perfect crystal a moment of up to 0.39 μB an atom, though it isn't a magnet, so every run was without spin. PBEsol, RPBE and LDA repeated it as single points on r²SCAN's structures, at 360, 360 and 360 eV. The structures were scaled by 0.992 for PBEsol, 1.018 for RPBE and 0.982 for LDA, which brings the pure host to that functional's own volume. There is no spin–orbit coupling, and no vibration or temperature. Neighbours are listed out to 3.37 Å, or to 1.22 times the nearest one's distance if that is more.", "known_errors": "Against measured intrinsic faults in eight fcc metals, three of them from compilations, the median error was 7% (11 mJ/m²) in r²SCAN, 9% in PBEsol and 21% in RPBE. Other stackings weren't checked, nor any hcp metal but Co. Cells half as long again moved 14 faults' energies by 1.2 mJ/m² (0.5%) on average, and at most by 9 (2.5%). A metal's expansion is an estimate, corrected by the finer mesh's stress and a guessed stiffness, and can differ by 0.05 Å from its relaxed structure's. The effect of strain or of carriers hasn't been checked against measurements.", "fault_energy_mJ_per_m2": {"r2SCAN": 99.5, "PBEsol": 99.4, "RPBE": 81.6, "LDA": 106}, "agreement": "The methods agree on the sign. They span 24.4, or 25% of their mean size.", "at_the_fault_r2SCAN": {"energy_for_each_cell_of_the_plane_meV": 41.1, "area_of_that_cell_ang2": 6.62, "on_the_coarser_mesh_mJ_per_m2": 96.6, "expansion_along_the_normal_ang": 0.02, "layers_by_cubic_or_hexagonal_stacking": "cccchccccccchccc", "nearest_inequivalent_atoms": [{"element": "Pd", "height_ang": -4.39, "stacking": "cubic", "neighbours_ang": "6 Pd at 2.709, 6 Pd at 2.765", "bader_charge_e": 0.0}, {"element": "Pd", "height_ang": -2.2, "stacking": "cubic", "neighbours_ang": "3 Pd at 2.708, 3 Pd at 2.719, 6 Pd at 2.765", "bader_charge_e": 0.0}, {"element": "Pd", "height_ang": 0.0, "stacking": "hexagonal", "neighbours_ang": "6 Pd at 2.719, 6 Pd at 2.765", "bader_charge_e": -0.01}]}, "perfect_crystal_r2SCAN": {"space_group": "Fm-3m (225)", "unstrained_cell_to_which_the_indices_refer": {"a_ang": 3.91, "b_ang": 3.91, "c_ang": 3.91, "alpha": 90.0, "beta": 90.0, "gamma": 90.0}, "bulk_modulus_at_fixed_shape_and_sites_GPa": 184, "stress_xx_yy_zz_GPa_tension_positive": [-4.7, -4.7, -9.5], "atoms": [{"element": "Pd", "neighbours_ang": "6 Pd at 2.710, 6 Pd at 2.765", "bader_charge_e": 0.0}]}, "structure_r2SCAN": {"space_group": "P6_3/mmc (194)", "cell_ang": [[2.765, 0.0, 0.0], [1.382, 2.394, 0.0], [0.0, 0.0, 35.07]], "atoms_ang": ["Pd 0.000 0.000 -0.017", "Pd 2.765 1.596 2.172", "Pd 1.382 0.798 4.362", "Pd 0.000 0.000 6.550", "Pd 2.765 1.596 8.750", "Pd 0.000 0.000 10.951", "Pd 1.382 0.798 13.139", "Pd 2.765 1.596 15.329", "Pd 0.000 0.000 17.518", "Pd 1.382 0.798 19.707", "Pd 2.765 1.596 21.897", "Pd 0.000 0.000 24.085", "Pd 1.382 0.798 26.285", "Pd 0.000 0.000 28.486", "Pd 2.765 1.596 30.674", "Pd 1.382 0.798 32.863"]}, "run_times": ["r²SCAN relaxation of the perfect crystal, in the DFT code (1 atoms): 13 s on 8 vCPUs (AMD EPYC).", "r²SCAN relaxation of a fault, with single points of it and of the perfect crystal, in the DFT code (16 atoms): 217 s on 16 vCPUs (AMD EPYC 9755).", "PBEsol search for the perfect crystal's volume, in the DFT code (1 atoms): 3 s on 8 vCPUs (AMD EPYC).", "PBEsol single points on r²SCAN's structures, in the DFT code (16 atoms): 55 s on 16 vCPUs (AMD EPYC 9755).", "RPBE search for the perfect crystal's volume, in the DFT code (1 atoms): 6 s on 8 vCPUs (AMD EPYC).", "RPBE single points on r²SCAN's structures, in the DFT code (16 atoms): 55 s on 16 vCPUs (AMD EPYC 9755).", "LDA search for the perfect crystal's volume, in the DFT code (1 atoms): 5 s on 8 vCPUs (AMD EPYC).", "LDA single points on r²SCAN's structures, in the DFT code (16 atoms): 48 s on 16 vCPUs (AMD EPYC 9755)."]}